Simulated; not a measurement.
{"series": "Binding of C₆H₁₈N₄, to give M(III) with 1 × triethylenetetramine, at a net charge of +3", "what_changes": "the element M", "about": "These values are gathered from the members' own records, and the series may have further members that aren't given here. A pair of members is compared in the methods that have both. The methods disagree on it if two put it in opposite orders, each by more than any stated margin, and it's otherwise too close to tell if one is within that margin. Signs are counted likewise. A percentage is null where the mean size is within the margin. Agreement between methods doesn't show that they're right.", "quantities": [{"quantity": "log₁₀ K of binding, with 12 outer waters", "methods_and_checks": ["Single points in def2-TZVPD and SMD water, with any CCSD(T) in a local approximation (DLPNO) and near its basis limit, on B3LYP-D4's structures and vibrations of the lowest forms that a learned potential proposed, at 25 °C. Any CCSD(T) has ωB97M-V's outer waters. All methods share their arrangements, which scatter by about 6 kJ/mol a solute, so small differences between members may be chance. Against 553 binding constants that were measured, or follow from measured constants, ωB97M-V's values with 12 outer waters were 2.5 powers of ten off on average (50% of their mean size), with a mean error of +1.8. The other methods' average misses were: PBE0-D3(BJ) 3.3, r²SCAN-D4 2.9, CCSD(T) 2.5 (on 131). Between like-charged cases that differ only in the ion or the ligand, the 2741 changes were off by 67% of their measured mean size, and 92% of the 1754 of a power of ten or more had the right sign. Within one oxidation state, the 2708 changes were off by 67% of their measured mean size, and 92% of the 1736 of a power of ten or more had the right sign. The check of ωB97M-V, whose marks were 2 powers of ten, 50% and 85%, was missed."], "members": [{"member": "Fe", "note": "[Fe(H₂O)₆]³⁺ + C₆H₁₈N₄ ⇌ [Fe(C₆H₁₉N₄)(OH)(H₂O)₂]³⁺ + 3 H₂O.", "ωB97M-V": 21.0, "PBE0-D3(BJ)": 23.1, "r²SCAN-D4": 20.5}, {"member": "Ga", "note": "[Ga(H₂O)₆]³⁺ + C₆H₁₈N₄ ⇌ [Ga(C₆H₁₉N₄)(OH)(H₂O)₂]³⁺ + 3 H₂O.", "ωB97M-V": 22.2, "PBE0-D3(BJ)": 24.6, "r²SCAN-D4": 20.9}, {"member": "Ru", "note": "[Ru(H₂O)₆]³⁺ + C₆H₁₈N₄ ⇌ [Ru(C₆H₁₈N₄)(H₂O)₂]³⁺ + 4 H₂O.", "ωB97M-V": 38.8, "PBE0-D3(BJ)": 41.6, "r²SCAN-D4": 37.6}, {"member": "In", "note": "[In(H₂O)₆]³⁺ + C₆H₁₈N₄ ⇌ [In(C₆H₁₈N₄)(H₂O)₂]³⁺ + 4 H₂O.", "ωB97M-V": 21.7, "PBE0-D3(BJ)": 23.6, "r²SCAN-D4": 19.2}], "agreement": {"margin": 0.5, "all methods": {"on_each_member's_sign": {"agree": 4, "disagree": 0}, "on_each_pair's_order": {"agree": 3, "disagree": 1, "too_close_to_tell": 2}}, "PBE0-D3(BJ) against ωB97M-V": {"on_each_member's_sign": {"agree": 4, "disagree": 0}, "on_each_pair's_order": {"agree": 4, "disagree": 0, "too_close_to_tell": 2}, "mean_difference": 2.3, "mean_absolute_difference_as_percent_of_the_mean_size": 8.9, "mean_absolute_difference_in_changes_between_members_as_percent_of_their_mean_size": 5.6}, "r²SCAN-D4 against ωB97M-V": {"on_each_member's_sign": {"agree": 4, "disagree": 0}, "on_each_pair's_order": {"agree": 3, "disagree": 1, "too_close_to_tell": 2}, "mean_difference": -1.37, "mean_absolute_difference_as_percent_of_the_mean_size": 5.3, "mean_absolute_difference_in_changes_between_members_as_percent_of_their_mean_size": 11.3}}}, {"quantity": "log₁₀ K of binding, with no outer waters", "methods_and_checks": ["Single points in def2-TZVPD and SMD water, with any CCSD(T) in a local approximation (DLPNO) and near its basis limit, on B3LYP-D4's structures and vibrations of the lowest forms that a learned potential proposed, at 25 °C. Each species' form was chosen by ωB97M-V, allowing for outer waters, and so needn't be its lowest without them, or in another method. Against 553 binding constants that were measured, or follow from measured constants, ωB97M-V's values with no outer waters were 9.3 powers of ten off on average (185% of their mean size), with a mean error of +9.3. The other methods' average misses were: PBE0-D3(BJ) 10.0, r²SCAN-D4 10.1, LC-ωPBE-D3(BJ) 10.4, CCSD(T) 9.1 (on 188). Between like-charged cases that differ only in the ion or the ligand, the 2741 changes were off by 121% of their measured mean size, and 93% of the 1754 of a power of ten or more had the right sign. Within one oxidation state, the 2708 changes were off by 120% of their measured mean size, and 93% of the 1736 of a power of ten or more had the right sign. The check of ωB97M-V, whose marks were 2 powers of ten, 50% and 85%, was missed."], "members": [{"member": "Fe", "note": "[Fe(H₂O)₆]³⁺ + C₆H₁₈N₄ ⇌ [Fe(C₆H₁₉N₄)(OH)(H₂O)₂]³⁺ + 3 H₂O.", "ωB97M-V": 35.6, "PBE0-D3(BJ)": 39.0, "r²SCAN-D4": 37.4, "LC-ωPBE-D3(BJ)": 41.5}, {"member": "Ga", "note": "[Ga(H₂O)₆]³⁺ + C₆H₁₈N₄ ⇌ [Ga(C₆H₁₉N₄)(OH)(H₂O)₂]³⁺ + 3 H₂O.", "ωB97M-V": 35.4, "PBE0-D3(BJ)": 38.3, "r²SCAN-D4": 35.5, "LC-ωPBE-D3(BJ)": 40.3}, {"member": "Ru", "note": "[Ru(H₂O)₆]³⁺ + C₆H₁₈N₄ ⇌ [Ru(C₆H₁₈N₄)(H₂O)₂]³⁺ + 4 H₂O.", "ωB97M-V": 54.8, "PBE0-D3(BJ)": 58.7, "r²SCAN-D4": 55.5, "LC-ωPBE-D3(BJ)": 60.0}, {"member": "In", "note": "[In(H₂O)₆]³⁺ + C₆H₁₈N₄ ⇌ [In(C₆H₁₈N₄)(H₂O)₂]³⁺ + 4 H₂O.", "ωB97M-V": 33.6, "PBE0-D3(BJ)": 36.5, "r²SCAN-D4": 33.0, "LC-ωPBE-D3(BJ)": 38.4}], "agreement": {"margin": 0.5, "all methods": {"on_each_member's_sign": {"agree": 4, "disagree": 0}, "on_each_pair's_order": {"agree": 5, "disagree": 0, "too_close_to_tell": 1}}, "PBE0-D3(BJ) against ωB97M-V": {"on_each_member's_sign": {"agree": 4, "disagree": 0}, "on_each_pair's_order": {"agree": 5, "disagree": 0, "too_close_to_tell": 1}, "mean_difference": 3.28, "mean_absolute_difference_as_percent_of_the_mean_size": 8.2, "mean_absolute_difference_in_changes_between_members_as_percent_of_their_mean_size": 5.5}, "r²SCAN-D4 against ωB97M-V": {"on_each_member's_sign": {"agree": 4, "disagree": 0}, "on_each_pair's_order": {"agree": 5, "disagree": 0, "too_close_to_tell": 1}, "mean_difference": 0.5, "mean_absolute_difference_as_percent_of_the_mean_size": 2.0, "mean_absolute_difference_in_changes_between_members_as_percent_of_their_mean_size": 12.2}, "LC-ωPBE-D3(BJ) against ωB97M-V": {"on_each_member's_sign": {"agree": 4, "disagree": 0}, "on_each_pair's_order": {"agree": 5, "disagree": 0, "too_close_to_tell": 1}, "mean_difference": 5.2, "mean_absolute_difference_as_percent_of_the_mean_size": 13.0, "mean_absolute_difference_in_changes_between_members_as_percent_of_their_mean_size": 5.6}}}, {"quantity": "the product's shortest bond from the centre to that ligand, in Å", "methods_and_checks": ["B3LYP-D4 in C-PCM water, with no outer waters. Each species' form was chosen by ωB97M-V, allowing for outer waters, and so needn't be its lowest without them, or in another method."], "members": [{"member": "Fe", "note": "In [Fe(C₆H₁₉N₄)(OH)(H₂O)₂]³⁺.", "B3LYP-D4": 2.17}, {"member": "Ga", "note": "In [Ga(C₆H₁₉N₄)(OH)(H₂O)₂]³⁺.", "B3LYP-D4": 2.09}, {"member": "Ru", "note": "In [Ru(C₆H₁₈N₄)(H₂O)₂]³⁺.", "B3LYP-D4": 2.076}, {"member": "In", "note": "In [In(C₆H₁₈N₄)(H₂O)₂]³⁺.", "B3LYP-D4": 2.247}]}]}